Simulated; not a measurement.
{"formula": "Li3CaCrN3", "space_group": "R-3", "property": "band gap", "method": {"name": "HSE06, without phonons or spin–orbit coupling", "program": "dft", "known_error": "In our tests on 44 magnetic insulators of 3d metals, HSE06 missed the measured gap, mostly an edge of absorption, by 0.7 eV on average, and was usually too wide."}, "notes": ["Whether the gap is direct is judged in the zone of the magnetic cell, which is twice as large as the crystal's primitive cell and folds its bands.", "HSE06 can open a false gap in a magnetic chalcogenide, pnictide or intermetallic compound of V, Cr, Fe, Co or Ni that is really a metal, or make a real gap far too wide: in one of our tests three times the measured one.", "The remaining notes are on the crystal's structure and ground state.", "r²SCAN can choose the wrong magnetic order, or give one to a crystal that really has none.", "r²SCAN puts the magnetic metals Cr, Fe and Co too low in energy beside many of their compounds, so this crystal's energy above the hull may be too high."], "caution": "Some of these results are doubtful; see the notes after them.", "structure": {"cell": {"a": 5.696, "c": 18.429}, "sites": [["Li", "18f", 0.0234, 0.3917, 0.3707], ["Ca", "6c", 0, 0, 0.1623], ["Cr", "6c", 0, 0, 0.4383], ["N", "18f", 0.0055, 0.3012, 0.5872]], "relaxed_in": "r²SCAN", "starting_structure": "a calculated one from the Open Quantum Materials Database"}, "values": {"band_gap_eV": 1.9, "gap_type": "direct", "least_direct_gap_eV": 1.9, "sizes_of_the_largest_moments_within_atomic_spheres_μB": {"Cr": 0.65}}, "ground_state": {"method": "r²SCAN", "program": "dft", "energy_above_hull_meV_per_atom": 1, "band_gap_eV": 0.72, "magnetic_order": "antiferromagnetic"}, "notes_on_the_results": {"notes": ["HSE06's state is the lower of two that were found with the d or f orbitals filled differently, by 10 meV per atom."]}, "run_times": {"this_property": ["HSE06 single point with band energies, 2 runs (32 atoms, 25 k-points, bands at 4 k-points, spin-polarised): 59 s to 1.9 min each on 16 vCPUs.", "PBEsol+U single point, 5 runs (32 atoms, 16 k-points, spin-polarised): 8 to 43 s each on 4 vCPUs (Intel Xeon), summing to 2.4 min.", "PBEsol+U search for the lowest filling of the orbitals (32 atoms, 16 k-points, spin-polarised, light settings): 3.5 min on 4 vCPUs (Intel Xeon).", "Together these used 70 vCPU-minutes."]}}